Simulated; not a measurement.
{"formula": "ZrFeAl", "space_group": "Amm2", "property": "orbital make-up of the electronic states", "method": {"name": "r²SCAN, with Löwdin's projections of the states", "program": "our DFT code", "known_error": "In our tests on 61 crystals, our DFT code and VASP agreed within 0.05 eV on a centre and 1 point on a share nine times in ten, but another choice of orbitals often changes a share by 10 to 60% of itself, and typically moves a centre by 0.1 eV, or by 0.3 for an early metal's d and 0.7 for a metal's p."}, "notes": ["Our DFT code projects the states on free atoms' orbitals, made orthogonal by Löwdin's method, and our own script averages over energy, so counts and shares are approximate.", "A shell's centre is the mean energy of the middle 80% of its filled states, over all its element's atoms, and its marks are the means around their 10% and 90% points. Its count includes its share of the bonds, so a formally empty shell has one too.", "Energies are from the Fermi level, and states are counted down to −12 eV, or −17 for Zr 4d and Al 3p. A shell may have gaps between its marks, so its centre is a mean and needn't be a level. Weight in a distant band can pull a mark far out, and the centre too.", "Densities of states are of both spins, and are converged to about 5%, except beside narrow peaks and in dips. Those at the Fermi level are averaged over about 0.1 eV, so beside a steep edge they take in its tail.", "The rest of the states lies in shells that aren't named, such as most elements' outer s, or in no orbital, as between the atoms. Most metals' empty p shells aren't projected on, so their neighbours' counts and shares take in part of that weight.", "The remaining notes are on the crystal's structure and ground state.", "r²SCAN puts the magnetic metals Cr, Fe and Co too low in energy beside many of their compounds, so one that has been made can seem unstable, most of all where that element is among its competing phases.", "r²SCAN can give a metal moments that are too large, or that the real one lacks, and can choose the wrong order."], "caution": "The crystal's structure or ground state is in some doubt; see the notes after the results.", "values": {"filled_shells": {"Zr 4d": {"electrons_per_atom": 3.1, "centre_eV": -1.83, "lower_mark_eV": -4.5, "upper_mark_eV": -0.3}, "Fe 3d": {"electrons_per_atom": 6.7, "centre_eV": -2.42, "lower_mark_eV": -3.9, "upper_mark_eV": -0.7}, "Al 3p": {"electrons_per_atom": 2.5, "centre_eV": -3.01, "lower_mark_eV": -6.5, "upper_mark_eV": -0.7}}, "states_at_the_fermi_level_per_eV_per_atom": 0.64, "mean_states_per_eV_per_atom_in_ranges_from_the_fermi_level": {"−1.5 to 0 eV": 0.97, "−0.3 to 0 eV": 0.72, "0 to 0.3 eV": 0.62, "0 to 1.5 eV": 0.75}, "shares_at_the_fermi_level_percent": {"Zr 4d": 47, "Fe 3d": 31, "Al 3p": 11, "the rest": 11}, "states_at_the_fermi_level_per_eV_per_atom_of_its_element": {"Zr 4d": 0.89, "Fe 3d": 0.6, "Al 3p": 0.22}}, "structure": {"cell": {"a": 8.466, "b": 5.165, "c": 8.872}, "sites": [["Zr", "4c", 0.1802, 0, 0], ["Zr", "4c", 0.3055, 0, 0.3339], ["Fe", "2a", 0, 0, 0.4983], ["Fe", "2b", 0.5, 0, 0.834], ["Fe", "4d", 0, 0.2403, 0.2557], ["Al", "4c", 0.2419, 0, 0.6733], ["Al", "4e", 0.5, 0.2451, 0.078]], "relaxed_in": "r²SCAN", "starting_structure": "a calculated one from the Materials Project"}, "ground_state": {"method": "r²SCAN", "program": "our DFT code", "energy_above_hull_meV_per_atom": 9, "magnetic_order": "ferrimagnetic", "kind_of_order_is_decided_in_this_method": false}, "notes_on_the_results": {"notes": ["Within 1.5 eV of the Fermi level the density of states, per eV and atom and averaged over about 0.1 eV, is highest (1.42) at −1.10 eV. Within 1.5 eV of the Fermi level it is lowest (0.53) at +0.30 eV.", "The remaining notes are on the crystal's structure and ground state.", "The magnetic order is undecided, since the lowest states are too close to rank with confidence."]}, "run_times": {"this_property": ["Our DFT code, r²SCAN single point with density of states (12 atoms, 320 k-points, 1,800-point k-mesh for the density of states, spin-polarised): 85 s on 16 vCPUs (AMD EPYC)."]}}